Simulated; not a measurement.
{"formula": "TiSnGeO6", "space_group": "P-31c", "property": "refractive index and optical absorption", "method": {"name": "r²SCAN by independent particles, moved to HSE06's gap, without excitons, local fields, phonons or spin–orbit coupling", "program": "dft", "known_error": "In our tests on 54 crystals with direct gaps over 1.2 eV, it missed the refractive index measured below the gap by 3% on average, while Abbe numbers were about a quarter too high, and absorption near the edge was often only half the measured."}, "notes": ["The onsets share the error of HSE06's gap. In our tests on 35 oxides of early transition metals to which it gave over 4 eV, HSE06's gap was always wider than the measured one, mostly an edge of absorption, by 1.0 eV on average.", "Coordinates of k are in the reciprocal axes of the conventional cell.", "The remaining notes are on the crystal's structure and ground state.", "The gap in r²SCAN is typically 20 to 30% too narrow, by our tests."], "values": {"refractive_index_at_long_wavelengths": 2.11, "electronic_permittivity": 4.44, "refractive_index_at_589_nm": 2.16, "refractive_index_at_589_nm_by_polarisation": {"across c": 2.2, "along c": 2.09}, "birefringence_at_long_wavelengths": 0.099, "birefringence_at_589_nm": 0.106, "abbe_number": 27, "onset_of_direct_absorption_at_1_per_μm_eV": 4.57, "onset_above_band_gap_eV": 0.47, "onset_of_direct_absorption_at_10_per_μm_eV": 4.83, "direct_absorption_at_589_nm_per_μm": 0, "efficiency_of_an_ideal_solar_cell_0.5_μm_thick_by_direct_absorption_percent": 0.0}, "structure": {"cell": {"a": 4.95, "c": 8.871}, "sites": [["Ti", "2c", "1/3", "2/3", 0.25], ["Sn", "2b", 0, 0, 0], ["Ge", "2d", "2/3", "1/3", 0.25], ["O", "12i", 0.0093, 0.3528, 0.6331]], "relaxed_in": "r²SCAN", "starting_structure": "a calculated one from the Alexandria database"}, "ground_state": {"method": "r²SCAN", "program": "dft", "energy_above_hull_meV_per_atom": 63, "magnetic_order": "none"}, "notes_on_the_results": {"notes": ["Every transition is moved up by 1.22 eV, which makes the least direct gap 4.39 eV, as in HSE06. The band gap in HSE06 is 4.09 eV, and without phonons nothing is absorbed between the two.", "The transition across r²SCAN's least direct gap, at a point near k = (0.67, −0.33, 0.47), is forbidden or nearly so: its Kane energy 2|p|²/m is under 0.01 eV. The first transition at that point whose mean Kane energy is 1 eV or more lies 1.49 eV higher.", "The polarisations' onsets lie close together: their spread, from where one reaches 1 per μm to where all do, is 0.04 eV.", "Up to 11 eV, the mean ε₂, smoothed by 0.1 eV, has peaks of 4.9 at 5.4 eV and 5.5 at 9.2 eV."]}, "run_times": {"this_property": ["HSE06 single point with band energies (18 atoms, 75 k-points, bands at 6 k-points): 34 s on 16 vCPUs (AMD EPYC).", "r²SCAN single point with independent-particle optics (18 atoms, 144 k-points, 132 bands, k·p interpolation between the k-points): 57 s on 4 vCPUs (AMD EPYC).", "r²SCAN single point with independent-particle optics (18 atoms, 144 k-points, 1 k-point for the optics, 37 empty bands): 16 s on 4 vCPUs (AMD EPYC).", "Together these used 14 vCPU-minutes."]}}